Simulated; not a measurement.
{"formula": "LaCeBe26", "space_group": "F432", "property": "electric field gradients and quadrupole couplings", "method": {"name": "r²SCAN", "program": "dft", "known_error": "In our tests on 74 crystals, none a known magnet or with a U, 83 quadrupole couplings lay typically 10% from the measured ones, but small ones can be far off, and in four salts with nearly degenerate d orbitals Fe's Mössbauer splittings were mostly 1.6 to 3 times too large."}, "notes": ["The gradients are for atoms at rest. Vzz is the tensor's principal value of largest size. A coupling is the size of eQVzz/h, for the isotope's tabulated quadrupole moment Q (Stone, IAEA, INDC(NDS)-0833, 2021). A site's number counts its element's sites in the structure's order.", "Spin–orbit coupling is left out, which can move the gradients at and beside Ce. In our tests it moved some heavy elements' by next to nothing, and Bi's in Bi₂Se₃ by over half.", "The gradients are those of the magnetic state, whose order, uneven filling of the orbitals or slight distortion can give a site a gradient or an asymmetry that the structure's symmetry forbids. Where it makes a site's atoms differ, the largest is given. An NQR line leaves out the hyperfine field of that order, which would split it.", "The remaining notes are on the crystal's structure and ground state.", "r²SCAN leaves the 4f electron of trivalent Ce at the Fermi level, which can make an insulator a metal. A partly filled 4f shell has several states in r²SCAN, and a calculation can end in one that is up to 0.1 eV per atom above the lowest.", "r²SCAN can give a metal moments that are too large, or that the real one lacks, and can choose the wrong order."], "caution": "Some of these results are doubtful; see the notes after them.", "values": {"sites": {"La": {"Vzz_1e21_V_per_m2": null}, "Ce": {"Vzz_1e21_V_per_m2": null}, "Be1": {"Vzz_1e21_V_per_m2": 0.01}, "Be2": {"Vzz_1e21_V_per_m2": 0.14, "asymmetry": 0.3, "Vzz_axis": "towards a neighbouring Be", "isotope": "9Be", "quadrupole_coupling_size_MHz": 0.184, "highest_NQR_line_MHz": 0.093}}}, "structure": {"cell": {"a": 10.357}, "sites": [["La", "4a", 0, 0, 0], ["Ce", "4b", 0.5, 0.5, 0.5], ["Be", "8c", 0.25, 0.25, 0.25], ["Be", "96j", 0.0747, 0.1377, 0.7488]], "relaxed_in": "r²SCAN", "starting_structure": "a calculated one from the Materials Project"}, "ground_state": {"method": "r²SCAN", "program": "dft", "energy_above_hull_meV_per_atom": 0, "magnetic_order": "antiferromagnetic", "kind_of_order_is_decided_in_this_method": false}, "notes_on_the_results": {"notes": ["In 10²¹ V/m², Vzz comes out as +0.22 (asymmetry 0.00) at La. That isn't given as a value, since it changes much with the k-points.", "In 10²¹ V/m², Vzz comes out as −0.02 (asymmetry 0.00) at Ce. That isn't given as a value, since the f shell may be partly filled, and this calculation can't be relied on for which of its orbitals are filled.", "At Be1, a coarser mesh of k-points changes the gradient by 204%.", "At Be2, a coarser mesh of k-points changes the gradient by 7%.", "The structure's symmetry would allow no gradient at Be1, but the magnetic order, or a distortion too slight to be shown, breaks that symmetry.", "At Be1 the asymmetry comes out as 0.81, with Vzz along ⟨100⟩, and 9Be's coupling and highest NQR line as 0.011 and 0.006 MHz. Only Vzz is given as a value, and it shows only that the gradient is near zero, since in a metal so small a one may be mostly the k-mesh's noise.", "Where the asymmetry is near 1, Vzz's sign and axis say little.", "The remaining notes are on the crystal's structure and ground state.", "The magnetic order is undecided, since the states that were compared may fill their orbitals differently."]}, "run_times": {"this_property": ["r²SCAN single point with electric field gradients, 3 runs (56 atoms, spin-polarised): from 2.0 min (96 k-points) to 7.1 min (245 k-points) on 16 vCPUs (Intel Xeon), summing to 14 min."]}}